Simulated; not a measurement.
{"formula": "FrAl5S8", "space_group": "C2/m", "property": "relaxed structure and formation energy", "method": {"name": "r²SCAN", "program": "dft", "known_error": "On compounds other than oxides and halides in our tests, it missed measured formation enthalpies by 0.06 eV per atom and volumes by 1.6% on average."}, "notes": ["A learned potential took the relaxation's first steps, and DFT finished it. No distortion of lower symmetry was looked for, except any that an order of spins or orbitals brings, so the crystal may be unstable against one.", "The values with spin–orbit coupling rest on a further run, with no atom moved. All the others leave it out.", "The hull is built from a list of measured and predicted phases of these elements, in the same method. Most of those were relaxed by a learned potential and then loosely by DFT, which in a few left the potential's cell as it was.", "A label such as Al1 counts that element's sites, in the structure's order.", "The formation energy is relative to bcc Fr (a calculated form, as the solid has never been made), fcc Al and orthorhombic S₈.", "Our list of phases has no other structure of this formula, so none was compared.", "Nearly all the compounds of Fr from which the hull is built are copies of like elements' compounds, so a missing competing phase is likelier than usual.", "Francium has no stable isotope, so this crystal is radioactive.", "The gap in r²SCAN is typically 20 to 30% too narrow, by our tests."], "structure": {"cell": {"a": 17.947, "b": 3.57, "c": 8.874, "beta": 104.49}, "sites": [["Fr", "2a", 0, 0, 0], ["Al", "2d", 0, 0.5, 0.5], ["Al", "4i", 0.1557, 0, 0.4654], ["Al", "4i", 0.2061, 0, 0.8439], ["S", "4i", 0.0789, 0, 0.648], ["S", "4i", 0.2601, 0, 0.345], ["S", "4i", 0.3296, 0, 0.0159], ["S", "4i", 0.4143, 0, 0.6672]], "relaxed_in": "r²SCAN", "before_relaxation": {"source": "a guess, made by putting other elements into another crystal's structure, with its cell estimated from like compounds, by learned potentials and a fit to DFT's volumes", "space_group": "C2/m", "cell": {"a": 17.966, "b": 3.556, "c": 8.815, "beta": 103.68}, "sites": [["Fr", "2a", 0, 0, 0], ["Al", "2d", 0, 0.5, 0.5], ["Al", "4i", 0.156, 0, 0.4658], ["Al", "4i", 0.2058, 0, 0.8441], ["S", "4i", 0.0778, 0, 0.65], ["S", "4i", 0.2617, 0, 0.3453], ["S", "4i", 0.3298, 0, 0.0127], ["S", "4i", 0.4133, 0, 0.6699]]}}, "values": {"formation_energy_eV_per_atom": -1.275, "energy_above_hull_meV_per_atom": 49, "band_gap_eV": 2.45, "gap_is_direct": false, "least_direct_gap_eV": 2.88, "density_g_per_cm3": 3.71, "volume_Å3_per_atom": 19.66, "magnetic_order": "none", "formation_energy_with_spin_orbit_eV_per_atom": -1.275, "band_gap_with_spin_orbit_eV": 2.4, "least_direct_gap_with_spin_orbit_eV": 2.88, "dimensions_of_bonding": 3, "is_polar": false, "nearest_neighbours_Å": {"Al–S": 2.33, "Fr–S": 3.46}, "neighbours": {"Fr": "10 S (4 at 3.46, 4 at 3.57 and 2 at 3.74 Å) and 2 Fr at 3.57 Å", "Al1 and Al2": "6 S at 2.33 to 2.65 Å [AlS₆ octahedron, uneven bonds, angles 84 to 100°]", "Al3": "6 S at 2.35 to 2.62 Å [AlS₆ octahedron, uneven bonds, angles 83 to 99°]", "S1": "4 Al (1 at 2.38, 2 at 2.45 and 1 at 2.50 Å) and 1 Fr at 3.74 Å", "S2": "5 Al (1 at 2.38, 2 at 2.62 and 2 at 2.65 Å)", "S3 and S4": "3 Al at 2.33 to 2.39 Å and 2 Fr at 3.46 to 3.57 Å"}, "shortest_distances_of_other_pairs_Å": {"Al–Al": 3.25}, "lowest_mixture_of_other_formulas": [{"formula": "Al2S3", "space_group": "I4_1/amd", "share_of_atoms": 0.714, "formation_energy_eV_per_atom": -1.244, "structure_is_from": "the Materials Project"}, {"formula": "FrAlS2", "space_group": "C2/c", "share_of_atoms": 0.286, "formation_energy_eV_per_atom": -1.524, "structure_is_by_analogy": true}], "energy_above_that_mixture_meV_per_atom": 49}, "notes_on_the_results": {"notes": ["Through its 6 S, Al1 shares edges with 6 Al, and corners with 4 Al (Al–S–Al 133°). Through its 6 S, Al2 shares a face with 1 Al, edges with 6 Al, and corners with 4 Al (Al–S–Al 128 to 133°). Through its 6 S, Al3 shares a face with 1 Al, edges with 4 Al, and corners with 6 Al (Al–S–Al 128 to 133°). That count leaves out Fr.", "The relaxed crystal is itself among the listed phases, one built by analogy with a form of CsIn₅S₈.", "No moments survive from a start with parallel spins.", "The band gap is indirect, from Γ to a point near k = (1, 0.38, −0.5). The least direct gap lies at a point near k = (1, 0.35, −0.5). Here k is in the reciprocal axes of the conventional cell."]}, "run_times": {"relaxation_and_ground_state": ["The learned potential PET-MAD, first guess at the structure, which DFT may not use (14 atoms): 11 s on 4 vCPUs (AMD EPYC).", "r²SCAN single point, 2 runs (14 atoms): 12 s (24 k-points) and 15 s (40 k-points, spin-polarised) on 4 vCPUs.", "r²SCAN single point (14 atoms, 192 k-points): 13 s on 16 vCPUs (Intel Xeon).", "r²SCAN relaxation (14 atoms, 40 k-points, 7 steps): 31 s on 16 vCPUs (Intel Xeon).", "r²SCAN single point with band energies (14 atoms, 60 k-points, bands at 61 k-points): 12 s on 16 vCPUs (Intel Xeon).", "r²SCAN single point with band energies (14 atoms, 60 k-points, bands at 14 k-points): 21 s on 4 vCPUs (Intel Xeon).", "r²SCAN+SOC single point with band energies (14 atoms, 24 k-points, bands at 13 k-points): 38 s on 16 vCPUs (Intel Xeon).", "Together these used 29 vCPU-minutes."]}}